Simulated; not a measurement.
{"title": "On amorphous ZrF₄, one Zr atom takes 3 Cl in exchange for the surface's halide", "sort": "ligand exchange", "process": "A model of a step in thermal atomic layer etching. Materials and reagents are varied systematically, so this pair needn't be a known or workable etch.", "surface": "amorphous ZrF₄. The reacting atom is one of the top Zr atoms, chosen for its low coordination. It starts with 6 F as neighbours, of which 1 F is terminal.", "notation": "Each energy is that of its equation's right side less the left, so it's negative where energy is released. What isn't in square brackets is a gas.", "series": [{"series": "On fluorides and fluorinated surfaces, a metal atom takes 3 Cl in exchange for the surface's halide", "what_changes": "the surface", "here": "amorphous ZrF₄"}, {"series": "On surfaces of ZrF₄, a metal atom takes 3 Cl in exchange for the surface's halide", "what_changes": "the face or the site", "here": "amorphous ZrF₄"}, {"series": "On amorphous ZrF₄, one Zr atom takes 3 of an anionic ligand in exchange for the surface's halide", "what_changes": "the ligand", "here": "Cl"}, {"series": "On amorphous ZrF₄, one Zr atom takes one Cl after another", "what_changes": "their number", "here": 3}], "method": {"slab": "The slab is the lowest of 16 melts that were quenched within about 25 ps by the learned potential PET-MAD with D3(BJ). Both its sides were relaxed in r²SCAN+rVV10 before its lowest atoms were held. For this record DFT relaxed all but the 29 held atoms of the slab's 105 (Zr₂₁F₈₄), in a periodic cell of 11.80 by 11.80 Å at 90° (1.39 nm²) that is 32.5 Å high.", "dft": "Plane-wave PAW DFT in our DFT code, with a cutoff of 570 eV (around which the plane waves fade out), the Γ point alone, Gaussian smearing of 0.02 eV and a dipole correction. Each gas is one molecule in a box, at the same cutoff. Structures were converged on r²SCAN+rVV10's own forces, to 0.03 eV/Å unless a doubt says otherwise, by our optimiser, in which a learned potential only chooses the next point. Each energy is then a single point with a search for lower electronic states, magnetic ones included. The values in HSE06-D3(BJ), rev-vdW-DF2, RPBE and ωB97M-V are such single points on r²SCAN+rVV10's structures, and not those methods' own minima or saddles. RPBE has no dispersion term, so can put a state that dispersion binds, as it does a large adsorbed molecule, far too high.", "search": "Each changed surface was searched with the potential PET-MAD-S 1.6, learned from r²SCAN without spin, with D3(BJ) added, in 432 to 480 relaxations from random starts, short hot dynamics, ligands placed anew and hops of anions. Only forms in which every ligand is whole and bonded to the reacting atom, and no other metal atom has moved by over 1.6 Å, were counted. Those counts include a deeper search, from new starts and with more moves of anions, for the surface with 2 Cl on its Zr atom and 2 F fewer, the surface with 3 Cl on its Zr atom and 3 F fewer and the surface without its Zr atom and 4 F. More starts were then made from these states' forms and their relatives' (with other ligands, or more or fewer, on this slab or a like one), and most were first relaxed and ranked with a second learned potential. Such a start led DFT to the given form of [the surface with 3 Cl on its Zr atom and 3 F fewer]. This record's counts and times leave out that ranking, and the starts that weren't kept. Molecules' shapes and spins were searched with the learned potential OrbMol-v2. DFT relaxed the lowest one or few of each, and its own lowest is given. A lower form may exist."}, "known_errors": ["This sort missed our check against the temperatures at which chlorosilanes and TiCl₄ begin to etch fluoride powders, which tests only an order. Over 17 cases, the energy of an atom's whole removal from one flat face in r²SCAN+rVV10 put 28 of 38 like pairs (74%) in the measured order, where the mark was 75% and chance gives 50%. Those cases rest on seven slabs, and no other ligand or sort of surface was tested.", "Those repeats were made without any deeper search. On halides, slabs with 1.5 to 2.1 times the atoms changed 12 cases' energies by 0.076 eV on average (2.1% of their mean size), and by at most 0.22. VASP, on the same structures and where it found the same total moments, changed 26 cases' energies by 0.035 eV on average (1.3% of their mean size), and by at most 0.18. A finer k-mesh changed 24 cases' energies by 0.007 eV on average (0.2% of their mean size), and by at most 0.08.", "With two or more ligands on the atom, one search alone can miss a far lower form. ", "Molecules and crystals passed our check of the changes between like cases, against measured or tabulated enthalpies, which include the vibrations that these energies lack. r²SCAN+rVV10's mean errors, with their shares of the enthalpies' mean size, were 0.17 eV (5%) for 19 sublimations of halides, 0.10 eV (9%) for 13 gaseous dimers and adducts, 0.31 eV (33%) for 9 gas reactions that each exchange two to four F for Cl (half of it from InF₃ alone) and 0.33 eV (35%) for 4 reactions that form gaseous acetylacetonates. In the first two groups its values mostly lie above the enthalpies. On r²SCAN+rVV10's structures the four shares were 4, 8, 50 and 52% in HSE06-D3(BJ); 11, 10, 39 and 46% in rev-vdW-DF2; 43, 42, 41 and 53% in RPBE; 4, 5, 35 and 24% in ωB97M-V.", "Energies are electronic ones, extrapolated to no smearing, with no zero-point, thermal or entropy terms and no spin–orbit coupling. They hold for this slab and coverage, and the slab's size wasn't varied for this case.", "These are differences between minima. No barrier was calculated, nor any decomposition of the ligands, and each gas is the one written molecule, though some would condense or form larger ones."], "doubts": ["An amorphous surface has many unlike sites, and this is one site of one small model."], "values": [{"quantity": "energy to take up the last ligand from its acid", "definition": "[the surface with 2 Cl on its Zr atom and 2 F fewer] + HCl → [the surface with 3 Cl on its Zr atom and 3 F fewer] + HF", "eV": {"r²SCAN+rVV10": 0.54, "HSE06-D3(BJ)": 0.65, "rev-vdW-DF2": 0.78, "ωB97M-V": 0.54}}, {"quantity": "energy for the atom to leave with its ligands", "definition": "[the surface with 3 Cl on its Zr atom and 3 F fewer] → [the surface without its Zr atom and 4 F] + ZrFCl₃", "eV": {"r²SCAN+rVV10": 2.15, "HSE06-D3(BJ)": 1.89, "rev-vdW-DF2": 1.45, "RPBE": -0.6, "ωB97M-V": 2.19}, "agreement": "The 4 methods with dispersion agree on the sign, and span 0.74 eV, or 34% of r²SCAN+rVV10's value. RPBE, without dispersion, has the opposite sign to r²SCAN+rVV10."}, {"quantity": "energy for the atom to leave as its plain halide", "definition": "[the starting surface] → [the surface without its Zr atom and 4 F] + ZrF₄", "eV": {"r²SCAN+rVV10": 2.97, "HSE06-D3(BJ)": 2.73, "rev-vdW-DF2": 2.39, "ωB97M-V": 2.97}}, {"quantity": "energy of the whole removal from this site", "definition": "[the starting surface] + 3 HCl → [the surface without its Zr atom and 4 F] + ZrFCl₃ + 3 HF", "eV": {"r²SCAN+rVV10": 3.56, "HSE06-D3(BJ)": 3.16, "rev-vdW-DF2": 3.07, "ωB97M-V": 3.63}}, {"quantity": "energy to take up the last ligand from another reagent", "definition": "[the surface with 2 Cl on its Zr atom and 2 F fewer] + SiCl₄ → [the surface with 3 Cl on its Zr atom and 3 F fewer] + SiFCl₃", "eV": {"r²SCAN+rVV10": -0.01, "HSE06-D3(BJ)": 0.22, "rev-vdW-DF2": 0.3, "ωB97M-V": 0.02}}, {"quantity": "energy of the whole removal from this site by that reagent", "definition": "[the starting surface] + 3 SiCl₄ → [the surface without its Zr atom and 4 F] + ZrFCl₃ + 3 SiFCl₃", "eV": {"r²SCAN+rVV10": 1.94, "HSE06-D3(BJ)": 1.86, "rev-vdW-DF2": 1.63, "ωB97M-V": 2.07}}], "notes": ["In the search for the surface with 2 Cl on its Zr atom and 2 F fewer, the learned potential met a form 0.23 eV below its own lowest, in which a ligand was no longer bonded to the reacting atom, and which DFT didn't calculate. That form was passed over, so the state may be metastable.", "In the search for the surface with 3 Cl on its Zr atom and 3 F fewer, the learned potential met a form 0.27 eV below the given one, in which a ligand was no longer bonded to the reacting atom, and which DFT didn't calculate. That form was passed over, so the state may be metastable."], "states": {"about": "All of these are r²SCAN+rVV10's, unless a key names another method. An atom's number is its place in the cell, and a bonded neighbour is any atom within about 1.3 times the sum of the covalent radii. A slab's gap and edges are those of the whole thin slab at its k-points, surface states and underside included, so they aren't the material's own. Where a molecule has no bound empty level, its LUMO is a state of its box. The dipole is the whole cell's, and is positive where its positive end is on top. Numbers differ from state to state. Positions are those of the reacting atom, its ligands and their bonded neighbours, or of the atoms around a vacancy, with the vacuum along +z.", "each": [{"state": "the starting surface", "formula": "Zr₂₁F₈₄", "bonded_neighbours_Å": {"Zr91": "F26 1.87, F61 2.02, F31 2.03, F56 2.04, F35 2.05, F71 2.12"}, "bonds_that_tie_it_to_the_surface_Å": {"Zr91": [2.02, 2.03, 2.04, 2.05, 2.12]}, "bader_charges_e": {"Zr91": 2.89}, "gap_eV": {"r²SCAN+rVV10": 5.57, "HSE06-D3(BJ)": 7.06}, "band_edges_from_the_vacuum_eV": {"r²SCAN+rVV10": {"highest_filled": -10.66, "lowest_empty": -5.09}, "HSE06-D3(BJ)": {"highest_filled": -11.84, "lowest_empty": -4.78}}, "dipole_e_Å": -0.31, "positions_Å": "F26 0.28 5.49 17.56; F31 -1.58 5.10 15.17; F35 2.39 5.20 15.39; F56 0.40 7.38 15.39; F61 0.55 3.36 15.47; F71 0.56 5.50 13.59; Zr91 0.37 5.36 15.69"}, {"state": "the surface with 2 Cl on its Zr atom and 2 F fewer", "formula": "Zr₂₁Cl₂F₈₂", "other_starts_relaxed_by_dft_lie_higher_by_eV": [0.07, 0.12, 0.12], "bonded_neighbours_Å": {"Zr89": "F29 2.05, F26 2.05, F69 2.12, F54 2.27, F59 2.29, Cl104 2.34, Cl105 2.49"}, "bonds_that_tie_it_to_the_surface_Å": {"Zr89": [2.05, 2.05, 2.12, 2.27, 2.29]}, "ligands'_bonds_to_metal_atoms_Å": ["Cl: Cl104–Zr89 2.34", "Cl: Cl105–Zr89 2.49, Cl105–Zr103 2.72"], "rise_from_its_starting_place_Å": -0.09, "bader_charges_e": {"Zr89": 2.72, "Cl104": -0.56, "Cl105": -0.6, "sum over the ligands": -1.15}, "gap_eV": {"r²SCAN+rVV10": 3.41, "HSE06-D3(BJ)": 4.4}, "dipole_e_Å": -0.43}, {"state": "the surface with 3 Cl on its Zr atom and 3 F fewer", "formula": "Zr₂₁Cl₃F₈₁", "other_starts_relaxed_by_dft_lie_higher_by_eV": [0.19, 0.27, 0.3, 0.35], "bonded_neighbours_Å": {"Zr88": "F29 2.01, F33 2.07, F68 2.16, F58 2.17, Cl105 2.35, Cl104 2.59, Cl103 2.66"}, "bonds_that_tie_it_to_the_surface_Å": {"Zr88": [2.01, 2.07, 2.16, 2.17]}, "ligands'_bonds_to_metal_atoms_Å": ["Cl: Cl103–Zr88 2.66, Cl103–Zr102 2.54", "Cl: Cl104–Zr83 2.62, Cl104–Zr88 2.59", "Cl: Cl105–Zr88 2.35"], "rise_from_its_starting_place_Å": -0.04, "bader_charges_e": {"Zr88": 2.69, "Cl103": -0.6, "Cl104": -0.63, "Cl105": -0.56, "sum over the ligands": -1.79}, "gap_eV": {"r²SCAN+rVV10": 3.54, "HSE06-D3(BJ)": 4.53}, "band_edges_from_the_vacuum_eV": {"r²SCAN+rVV10": {"highest_filled": -8.47, "lowest_empty": -4.93}, "HSE06-D3(BJ)": {"highest_filled": -9.12, "lowest_empty": -4.58}}, "dipole_e_Å": -0.15}, {"state": "HCl", "formula": "HCl", "bonded_neighbours_Å": {"H1": "Cl2 1.28"}, "bader_charges_e": {"H1": 0.29, "Cl2": -0.29}}, {"state": "HF", "formula": "HF", "bonded_neighbours_Å": {"H1": "F2 0.92"}, "bader_charges_e": {"H1": 0.72, "F2": -0.72}}, {"state": "the surface without its Zr atom and 4 F", "formula": "Zr₂₀F₈₀", "other_starts_relaxed_by_dft_lie_higher_by_eV": [0.04, 0.15, 0.18, 0.2], "bonded_neighbours_Å": {"F26": "Zr81 1.88", "F67": "Zr86 2.07, Zr82 2.27", "Zr82": "8 F at 1.87 to 2.27", "Zr86": "8 F at 2.04 to 2.71", "F34": "Zr90 1.88", "Zr100": "F20 1.88, F30 1.91, F47 2.07, F39 2.08, F45 2.10, F68 2.21"}, "gap_eV": {"r²SCAN+rVV10": 5.75, "HSE06-D3(BJ)": 7.24}, "dipole_e_Å": -0.05, "positions_Å": "F26 10.08 4.78 15.34; F34 16.35 15.96 15.55; F67 12.20 6.80 13.77; Zr81 9.21 3.91 13.92; Zr82 11.97 9.03 14.14; Zr86 11.76 6.28 11.81; Zr91 7.92 8.02 14.15; Zr100 13.15 12.91 14.83"}, {"state": "ZrFCl₃", "formula": "ZrCl₃F", "bonded_neighbours_Å": {"Zr1": "F2 1.88, Cl5 2.33, Cl3 2.33, Cl4 2.33"}, "bader_charges_e": {"Zr1": 2.46, "F2": -0.66, "Cl3": -0.6, "Cl4": -0.6, "Cl5": -0.6}, "homo_lumo_gap_eV": {"r²SCAN+rVV10": 5.49, "HSE06-D3(BJ)": 6.4}, "positions_Å": "Zr1 7.87 7.92 8.00; F2 7.62 6.32 8.95; Cl3 7.92 9.69 9.50; Cl4 6.10 8.19 6.51; Cl5 9.88 7.79 6.83"}, {"state": "ZrF₄", "formula": "ZrF₄", "bonded_neighbours_Å": {"Zr1": "F5 1.90, F3 1.90, F2 1.90, F4 1.90"}, "bader_charges_e": {"Zr1": 2.75, "F5": -0.69}}, {"state": "SiCl₄", "formula": "SiCl₄", "bonded_neighbours_Å": {"Si1": "Cl3 2.02, Cl2 2.02, Cl5 2.02, Cl4 2.02"}, "bader_charges_e": {"Si1": 3.03, "Cl5": -0.76}}, {"state": "SiFCl₃", "formula": "SiCl₃F", "bonded_neighbours_Å": {"Si1": "F2 1.57, Cl3 2.01, Cl4 2.01, Cl5 2.01"}, "bader_charges_e": {"Si1": 3.14, "F2": -0.86, "Cl5": -0.76}}]}, "run_times": ["r²SCAN+rVV10 relaxation in our DFT code, with the learned potential PET-MAD choosing the steps, 20 runs (100 to 105 atoms): 57 to 453 s each on 16 vCPUs (AMD EPYC, AMD EPYC 9755, Intel Xeon).", "r²SCAN+rVV10 single point in our DFT code, with a search for lower electronic states, 20 runs (100 to 105 atoms): 83 to 688 s each on 16 vCPUs (AMD EPYC, AMD EPYC 9755, Intel Xeon).", "search for low forms with the learned potential PET-MAD and D3(BJ), 10 runs (100 to 105 atoms): 973 to 4,433 s each on 16 vCPUs (AMD EPYC, Intel Xeon).", "rev-vdW-DF2 single point in our DFT code, with a search for lower electronic states, 5 runs (100 to 105 atoms): 54 to 153 s each on 16 vCPUs (AMD EPYC, AMD EPYC 9755, Intel Xeon).", "RPBE single point in our DFT code, with a search for lower electronic states, 5 runs (100 to 105 atoms): 38 to 93 s each on 16 vCPUs (AMD EPYC, AMD EPYC 9755, Intel Xeon).", "HSE06-D3(BJ) single point in our DFT code, with a search for lower electronic states, 5 runs (100 to 105 atoms): 17 to 21 s each on one H100.", "ωB97M-V single point in our DFT code, with a search for lower electronic states, 5 runs (100 to 105 atoms): 43 to 83 s each on one H100.", "search for a molecule's low forms with the learned potential OrbMol-v2, 6 runs (2 to 5 atoms): 9 to 22 s each on 8 vCPUs (AMD EPYC, Intel Xeon).", "r²SCAN+rVV10 relaxation of a molecule in our DFT code, with the learned potential OrbMol-v2 choosing the steps, 6 runs (2 to 5 atoms): 12 to 17 s each on 16 vCPUs (AMD EPYC).", "r²SCAN+rVV10 single point of a molecule in our DFT code, with a search for lower electronic states, 6 runs (2 to 5 atoms): 31 to 44 s each on 8 vCPUs (AMD EPYC).", "rev-vdW-DF2 single point of a molecule in our DFT code, with a search for lower electronic states, 6 runs (2 to 5 atoms): 18 to 26 s each on 8 vCPUs (AMD EPYC).", "RPBE single point of a molecule in our DFT code, with a search for lower electronic states, 6 runs (2 to 5 atoms): 9 to 13 s each on 8 vCPUs (AMD EPYC).", "HSE06-D3(BJ) single point of a molecule in our DFT code, with a search for lower electronic states, 4 runs (2 to 5 atoms): 17 to 28 s each on 8 vCPUs (AMD EPYC).", "ωB97M-V single point of a molecule in our DFT code, with a search for lower electronic states, 4 runs (2 to 5 atoms): 60 to 99 s each on 8 vCPUs (AMD EPYC).", "HSE06-D3(BJ) single point of a molecule in our DFT code, with a search for lower electronic states (5 atoms): 10 s on one H100.", "ωB97M-V single point of a molecule in our DFT code, with a search for lower electronic states (5 atoms): 19 s on one H100.", "HSE06-D3(BJ) single point of a molecule in our DFT code, with a search for lower electronic states (5 atoms): 12 s on one H200.", "ωB97M-V single point of a molecule in our DFT code, with a search for lower electronic states (5 atoms): 14 s on one H200."]}